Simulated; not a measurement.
{"property": "hyperfine couplings of a paramagnetic defect, as ESR and ENDOR would see them", "host": "monoclinic ZrO₂", "formula": "ZrO2", "defect": "Ge on a site of Zr next to an interstitial F", "symbol": "Ge_Zr–F_i", "charge": 0, "spin_S": "1/2", "method": "Every coupling is calculated by DFT, and not measured, in the plane-wave PAW program VASP 6.6.1 (a patched build), with the tensors as in Szász, Hornos, Marsman and Gali (Phys. Rev. B 88, 075202). Each is under its method's name: the screened hybrid HSE06; DD-PBE0, an unscreened hybrid with a share of 1/ε∞ = 0.206 of exact exchange (with ε∞ from r²SCAN in our DFT code); the meta-GGA r²SCAN; or the GGA PBEsol. With less exact exchange a trapped carrier tends to spread further. The cell has 144 sites, on r²SCAN's lattice from our DFT code, with the Γ point alone, a cutoff of 400 eV and the PAW files F, Ge_d_GW, O and Zr_sv_GW. The starting structure and the spin came from an earlier search over sites, shapes and spins, in r²SCAN and HSE06 in our DFT code. HSE06 relaxed it at that spin, aiming at forces under 0.05 eV/Å. Each method was then made self-consistent at that one structure and spin, from HSE06's orbitals. The contact term includes VASP's perturbative term for the core's polarisation at F and O, which VASP finds with a GGA's potential in every method. It leaves out the frozen core's polarisation at Ge and Zr. The calculation is scalar-relativistic, with no spin–orbit coupling, and so has no g shift and no orbital term. It has no vibrations either. Nuclear spins, moments and abundances are from EasySpin's table, after Stone (IAEA INDC(NDS)-0658 and 0650).", "lab_check": "For nuclei other than transition-metal guests' own, the method passed its check against 73 measured couplings of 45 centres: HSE06's median error in a coupling's size was 7%, with 65 within 30%. DD-PBE0's was 7%, r²SCAN's 10% and PBEsol's 19%. HSE06's median error in 16 measured quadrupole couplings' sizes was 8%, and 58 of 71 centres had the point group of their source's model. Signs weren't checked, and many of the measured values were read from abstracts or from others' tables. Another 8 measured centres have no finished calculation.", "known_error": "In tests in HSE06 on a few centres, the largest coupling of the atom with the most spin changed by up to 7% in a cell twice as large (5 centres, in SiC, AlN, Si₃N₄ and HfO₂), by up to 3% with a higher cutoff and finer grids (9 centres), and by under 1% when relaxed further (10). In the first two of those tests, weaker couplings changed by up to 11% and 6%. All of those were at the Γ point. For five more centres in smaller cells of InGaZnO₄, In₂O₃ and ZnO, three of them at a mean-value point, the higher cutoff and finer grids changed none by over 4%. In narrower gaps the spin reaches further, and the errors are larger: for Se⁺ in Si, in PBEsol, 512 sites on a mesh changed the nearest Si's coupling by about 20%, and a weaker one by over a factor of two. Each PAW file was tested on a few small radicals or free ions, against all-electron X2C in PySCF in the same functional, with the coupling's operator by our own code. Each isotope below has VASP's error in a for the worst test with s-like spin, and for the worst with pure p or d spin, whose a comes from polarisation alone, where there was such a test. Those errors are percentages of the all-electron HSE06 value, and a positive one lies on the side away from zero. With p or d spin, much of r²SCAN's and PBEsol's difference from HSE06 in a is this error in the core's treatment, so b and the atoms' spins compare the functionals more fairly. The field gradients weren't tested in that way. Quadrupole couplings of B, Zn, Ga, Ge and In may be somewhat off. Searching 61 defects again, with three times the random moves, found a lower state at 7 of their 183 stable charges (4%).", "definitions": "Couplings are for H = S·A·I, with the state's whole spin S, and include the sign of the isotope's magnetic moment. The isotropic part a is the contact term. The axial part b is half of the dipolar principal value of largest size, so an axial tensor has a + 2b along its axis and a − b across it. At g = 2, 28.0 MHz splits a line by 1 mT. Vzz is the electric field gradient's principal value of largest size, and η is |Vxx − Vyy|/|Vzz|. In the methods other than HSE06, b and Vzz are from the principal values whose axes lie nearest to HSE06's. An atom's spin is the net spin, in electrons, of all the space that is nearer to it than to any other atom, so a vacancy's is shared among its neighbours. The parts by angular momentum are those within its PAW sphere, which misses much of a diffuse orbital and can take in some of a neighbour's. Places are in Å from the defect's middle. They and the axes are in the Cartesian frame of the primitive cell below. A small v is a vacancy.", "notes": ["The search met a lower state, at this charge or another, in which the host had rearranged further or another defect had formed. That state wasn't taken as a start.", "A small a of Zr is rough, and wasn't used in finding the point group. The couplings were calculated with VASP's fine grid doubled. "], "structure_in_HSE06": {"in_words": "One O lies between the sites, with 3 O at 2.07 to 2.61 Å, 3 Zr at 2.21 to 2.25 Å and 1 F at 2.40 Å. One F lies between the sites, with 3 Zr at 2.15 to 2.64 Å, 7 O at 2.40 to 2.77 Å and 1 Ge at 2.65 Å. One Ge lies on a 7-fold site of Zr, with 5 O at 1.80 to 2.31 Å. A 3-fold site of O is empty, 1.49 Å from the O, 1.13 Å from the F and 2.35 Å from the Ge. A host's atom between the sites, with an empty site beside it, has sometimes just swung aside, with its bonds whole.", "atoms_as_element_x_y_z_spin": ["O 0.24 0.40 -1.68 0.62", "F -0.71 -0.92 0.09 0.00", "Ge 0.56 0.57 1.88 0.00", "O -0.50 -0.72 2.54 0.00", "O -0.80 1.53 1.18 0.00", "O 1.31 1.87 2.92 0.00", "O 1.77 -0.29 0.79 0.00", "Zr -1.68 0.97 -0.66 0.00", "Zr 0.99 -1.57 -1.04 -0.02", "O 0.39 -1.13 -3.07 0.36", "Zr 1.44 0.63 -3.55 -0.02", "O 1.85 -0.57 3.43 0.00", "O -3.03 -0.51 0.67 0.00", "O -0.58 -2.86 -1.45 0.00", "O -0.69 2.67 -1.27 0.03", "O 2.68 -0.51 -1.88 0.00", "Zr -2.19 -1.96 2.01 0.00", "O 2.24 2.12 -2.28 0.00", "O 1.89 2.33 0.30 0.00", "O -0.21 1.78 -3.98 0.00", "O -2.49 -0.51 -1.98 0.00", "O -1.03 -3.47 1.28 0.00"]}, "spin_on_all_atoms_by_element": {"HSE06": {"F": 0.0, "Ge": 0.0, "O": 1.04, "Zr": -0.04}, "DD-PBE0": {"F": 0.0, "Ge": 0.0, "O": 1.04, "Zr": -0.04}, "r²SCAN": {"F": 0.0, "Ge": 0.0, "O": 1.03, "Zr": -0.03}, "PBEsol": {"F": 0.0, "Ge": 0.0, "O": 1.02, "Zr": -0.02}}, "isotopes": {"¹⁷O": {"I": "5/2", "γ/2π_MHz/T": -5.774, "Q_barn": -0.0256, "natural_abundance_percent": 0.038, "tests_on_radicals": {"with s-like spin": {"all_electron_a_in_HSE06_MHz": -275, "VASP's_error_percent": {"HSE06": 3, "r²SCAN": 15, "PBEsol": 6}}, "with pure p spin": {"all_electron_a_in_HSE06_MHz": -58.8, "VASP's_error_percent": {"HSE06": 5, "r²SCAN": 69, "PBEsol": 19}}, "VASP's_error_in_b_in_HSE06_percent": 2}}, "¹⁹F": {"I": "1/2", "γ/2π_MHz/T": 40.078, "natural_abundance_percent": 100.0, "tests_on_radicals": {"with s-like spin": {"all_electron_a_in_HSE06_MHz": 999, "VASP's_error_percent": {"HSE06": -1, "r²SCAN": 7, "PBEsol": 0}}, "with pure p spin": {"all_electron_a_in_HSE06_MHz": 153, "VASP's_error_percent": {"HSE06": 32, "r²SCAN": 205, "PBEsol": 59}}, "VASP's_error_in_b_in_HSE06_percent": 1}}, "⁷³Ge": {"I": "9/2", "γ/2π_MHz/T": -1.49, "Q_barn": -0.19, "natural_abundance_percent": 7.73, "tests_on_radicals": {"with s-like spin": {"all_electron_a_in_HSE06_MHz": -209, "VASP's_error_percent": {"HSE06": -3, "r²SCAN": -4, "PBEsol": 0}}, "with pure p spin": {"all_electron_a_in_HSE06_MHz": -60.2, "VASP's_error_percent": {"HSE06": -12, "r²SCAN": -18, "PBEsol": 1}}, "VASP's_error_in_b_in_HSE06_percent": -1}}, "⁹¹Zr": {"I": "5/2", "γ/2π_MHz/T": -3.975, "Q_barn": -0.176, "natural_abundance_percent": 11.22, "tests_on_radicals": {"with pure d spin": {"all_electron_a_in_HSE06_MHz": 241, "VASP's_error_percent": {"HSE06": 16, "r²SCAN": 58}}, "with s-like spin": {"all_electron_a_in_HSE06_MHz": -255, "VASP's_error_percent": {"HSE06": -12, "r²SCAN": -9, "PBEsol": -10}}, "VASP's_error_in_b_in_HSE06_percent": 0}}}, "about_the_shells": "No symmetry was imposed on the runs. The approximate point group has those of the crystal's operations that keep the nearby atoms within 0.07 Å (0.2 Å in a flexible network, if its bonds match), and the main spins and their couplings within 15%, in HSE06 or on a mesh if one was run. Spins and tensors are averaged over it, since the supercell and its k-point often have less symmetry than the defect. Where they split like nuclei by more than that, the group found is too low. A shell is the nuclei of one element that lie about as far from the defect's middle and whose principal values match within about 5% of the largest, by symmetry or by chance. Its values are their mean, and its place, neighbours and axis are those of one of them. Only the defect's own atoms, those with the most spin and the most strongly coupled are given, and none that lies nearly as close to the defect's image in the next cell. The values are for one frozen structure, whose spin can be gathered on fewer atoms than ESR finds. A real centre that hops or tunnels between like distortions shows their average, and one on another of the host's sites may differ.", "approximate_point_group": "C1", "shells": [{"nucleus": "¹⁷O", "count": 1, "role": "the defect's own and the one with the most spin in HSE06", "place_Å": "0.24 0.40 -1.68", "neighbours": "1 O at 2.07 Å and 3 Zr at 2.21 to 2.25 Å", "spin_on_each_atom": {"HSE06": 0.617, "DD-PBE0": 0.605, "r²SCAN": 0.585, "PBEsol": 0.534}, "spin_in_its_sphere_in_HSE06": {"s": 0.011, "p": 0.524}, "isotropic_a_MHz": {"HSE06": -56.0, "DD-PBE0": -51.3, "r²SCAN": -87.8, "PBEsol": -35.8}, "core's_part_of_a_in_HSE06_MHz": 85.8, "axial_b_MHz": {"HSE06": -98.3, "DD-PBE0": -96.4, "r²SCAN": -93.6, "PBEsol": -82.9}, "principal_values_in_HSE06_MHz": [-253, 42.6, 42.0], "axis_of_b_in_HSE06": "0.22 0.75 0.62", "quadrupole_coupling_eQVzz/h_MHz": {"HSE06": -9.18, "DD-PBE0": -8.94, "r²SCAN": -8.5, "PBEsol": -7.3}, "η_in_HSE06": 0.14}, {"nucleus": "¹⁹F", "count": 1, "role": "the defect's own", "place_Å": "-0.71 -0.92 0.09", "from_the_nearest_atom_with_the_most_spin_Å": 2.4, "neighbours": "3 Zr at 2.15 to 2.64 Å and 3 O at 2.40 to 2.46 Å", "spin_on_each_atom": {"HSE06": 0.0, "DD-PBE0": 0.0, "r²SCAN": 0.0, "PBEsol": 0.001}, "spin_in_its_sphere_in_HSE06": {"p": 0.001}, "isotropic_a_MHz": {"HSE06": -6.86, "DD-PBE0": -6.42, "r²SCAN": -7.2, "PBEsol": -5.54}, "core's_part_of_a_in_HSE06_MHz": -0.81, "axial_b_MHz": {"HSE06": -2.74, "DD-PBE0": -2.82, "r²SCAN": -2.95, "PBEsol": -3.48}, "principal_values_in_HSE06_MHz": [-12.3, -6.29, -1.95], "axis_of_b_in_HSE06": "0.72 -0.69 0.11"}, {"nucleus": "⁷³Ge", "count": 1, "role": "the defect's own", "place_Å": "0.56 0.57 1.88", "from_the_nearest_atom_with_the_most_spin_Å": 3.57, "neighbours": "4 O at 1.80 to 1.83 Å", "spin_on_each_atom": {"HSE06": 0.0, "DD-PBE0": 0.0, "r²SCAN": 0.0, "PBEsol": 0.0}, "isotropic_a_MHz": {"HSE06": 0.13, "DD-PBE0": 0.13, "r²SCAN": 0.16, "PBEsol": 0.2}, "axial_b_MHz": {"HSE06": -0.04, "DD-PBE0": -0.04, "r²SCAN": -0.04, "PBEsol": -0.04}, "principal_values_in_HSE06_MHz": [0.18, 0.17, 0.05], "quadrupole_coupling_eQVzz/h_MHz": {"HSE06": -32.9, "DD-PBE0": -32.6, "r²SCAN": -31.6, "PBEsol": -30.8}, "η_in_HSE06": 0.12}, {"nucleus": "¹⁷O", "count": 1, "place_Å": "0.39 -1.13 -3.07", "from_the_nearest_atom_with_the_most_spin_Å": 2.07, "neighbours": "1 O at 2.07 Å and 3 Zr at 2.10 to 2.16 Å", "spin_on_each_atom": {"HSE06": 0.36, "DD-PBE0": 0.363, "r²SCAN": 0.361, "PBEsol": 0.362}, "spin_in_its_sphere_in_HSE06": {"s": 0.009, "p": 0.314}, "isotropic_a_MHz": {"HSE06": -53.2, "DD-PBE0": -49.2, "r²SCAN": -68.4, "PBEsol": -34.2}, "core's_part_of_a_in_HSE06_MHz": 52.6, "axial_b_MHz": {"HSE06": -60.6, "DD-PBE0": -60.8, "r²SCAN": -60.3, "PBEsol": -58.0}, "principal_values_in_HSE06_MHz": [-174, 7.59, 7.17], "axis_of_b_in_HSE06": "-0.27 0.72 0.64", "quadrupole_coupling_eQVzz/h_MHz": {"HSE06": -3.99, "DD-PBE0": -4.06, "r²SCAN": -4.02, "PBEsol": -4.01}, "η_in_HSE06": 0.31}, {"nucleus": "¹⁷O", "count": 1, "place_Å": "-0.69 2.67 -1.27", "from_the_nearest_atom_with_the_most_spin_Å": 2.49, "neighbours": "3 Zr at 2.06 to 2.14 Å", "spin_on_each_atom": {"HSE06": 0.033, "DD-PBE0": 0.035, "r²SCAN": 0.043, "PBEsol": 0.052}, "spin_in_its_sphere_in_HSE06": {"s": 0.001, "p": 0.03}, "isotropic_a_MHz": {"HSE06": -6.87, "DD-PBE0": -6.53, "r²SCAN": -8.96, "PBEsol": -4.92}, "core's_part_of_a_in_HSE06_MHz": 4.95, "axial_b_MHz": {"HSE06": -6.17, "DD-PBE0": -6.42, "r²SCAN": -7.54, "PBEsol": -8.52}, "principal_values_in_HSE06_MHz": [-19.2, -0.78, -0.62], "axis_of_b_in_HSE06": "-0.61 0.79 0.06", "quadrupole_coupling_eQVzz/h_MHz": {"HSE06": -1.09, "DD-PBE0": -1.04, "r²SCAN": -0.91, "PBEsol": -0.8}, "η_in_HSE06": 0.74}, {"nucleus": "⁹¹Zr", "count": 1, "place_Å": "0.99 -1.57 -1.04", "from_the_nearest_atom_with_the_most_spin_Å": 2.21, "neighbours": "7 O at 2.08 to 2.36 Å and 1 F at 2.15 Å", "spin_on_each_atom": {"HSE06": -0.015, "DD-PBE0": -0.014, "r²SCAN": -0.013, "PBEsol": -0.01}, "spin_in_its_sphere_in_HSE06": {"s": -0.003, "p": -0.001, "d": -0.011}, "isotropic_a_MHz": {"HSE06": 13.7, "DD-PBE0": 12.2, "r²SCAN": 11.4, "PBEsol": 10.3}, "axial_b_MHz": {"HSE06": 0.77, "DD-PBE0": 0.72, "r²SCAN": 0.72, "PBEsol": 0.53}, "principal_values_in_HSE06_MHz": [15.2, 13.1, 12.7], "axis_of_b_in_HSE06": "0.50 -0.43 0.75", "quadrupole_coupling_eQVzz/h_MHz": {"HSE06": -27.7, "DD-PBE0": -27.6, "r²SCAN": -26.8, "PBEsol": -27.2}, "η_in_HSE06": 0.94}, {"nucleus": "⁹¹Zr", "count": 1, "place_Å": "1.44 0.63 -3.55", "from_the_nearest_atom_with_the_most_spin_Å": 2.23, "neighbours": "8 O at 2.05 to 2.38 Å", "spin_on_each_atom": {"HSE06": -0.015, "DD-PBE0": -0.014, "r²SCAN": -0.014, "PBEsol": -0.011}, "spin_in_its_sphere_in_HSE06": {"s": -0.003, "p": -0.001, "d": -0.011}, "isotropic_a_MHz": {"HSE06": 13.4, "DD-PBE0": 12.8, "r²SCAN": 12.1, "PBEsol": 10.5}, "axial_b_MHz": {"HSE06": 0.41, "DD-PBE0": 0.39, "r²SCAN": 0.41, "PBEsol": 0.36}, "principal_values_in_HSE06_MHz": [14.2, 13.2, 12.7], "axis_of_b_in_HSE06": "0.72 -0.12 -0.68", "quadrupole_coupling_eQVzz/h_MHz": {"HSE06": 26.8, "DD-PBE0": 26.7, "r²SCAN": 26.2, "PBEsol": 26.2}, "η_in_HSE06": 0.76}, {"nucleus": "¹⁷O", "count": 1, "place_Å": "-0.21 -3.53 -4.00", "from_the_nearest_atom_with_the_most_spin_Å": 4.58, "neighbours": "3 Zr at 2.04 to 2.11 Å", "spin_on_each_atom": {"HSE06": 0.017, "DD-PBE0": 0.019, "r²SCAN": 0.023, "PBEsol": 0.03}, "spin_in_its_sphere_in_HSE06": {"s": 0.001, "p": 0.015}, "isotropic_a_MHz": {"HSE06": -4.53, "DD-PBE0": -4.51, "r²SCAN": -6.32, "PBEsol": -4.33}, "core's_part_of_a_in_HSE06_MHz": 2.47, "axial_b_MHz": {"HSE06": -3.06, "DD-PBE0": -3.26, "r²SCAN": -3.98, "PBEsol": -4.81}, "principal_values_in_HSE06_MHz": [-10.7, -1.56, -1.37], "axis_of_b_in_HSE06": "0.49 0.87 0.08", "quadrupole_coupling_eQVzz/h_MHz": {"HSE06": -0.83, "DD-PBE0": -0.79, "r²SCAN": -0.68, "PBEsol": -0.64}, "η_in_HSE06": 0.32}], "agreement_between_methods": {"about": "Each is against HSE06. The overlap is 1 − Σ|s − s′|/Σ(|s| + |s′|) over all atoms, and is 1 where their spins are the same. The counts and the mean are over the shells above that have a principal value of 5 MHz or more in HSE06, and the mean is of the changes' sizes, in the principal value whose axis lies nearest to that of HSE06's largest. DD-PBE0 has nearly HSE06's share of exact exchange in this host, so their agreement is little test.", "DD-PBE0": {"overlap_of_the_atoms'_spins": 0.99, "shells_with_the_same_sign_of_a": "7 of 7", "same_strongest_shell": true, "mean_change_in_the_largest_principal_value_percent": 4}, "r²SCAN": {"overlap_of_the_atoms'_spins": 0.97, "shells_with_the_same_sign_of_a": "7 of 7", "same_strongest_shell": true, "mean_change_in_the_largest_principal_value_percent": 15}, "PBEsol": {"overlap_of_the_atoms'_spins": 0.92, "shells_with_the_same_sign_of_a": "7 of 7", "same_strongest_shell": true, "mean_change_in_the_largest_principal_value_percent": 18}}, "host_crystal": {"space_group": "P2_1/c", "primitive_cell_Å": ["5.1534 0.0000 -0.0098", "0.0000 5.2249 0.0000", "-0.8617 0.0000 5.2606"], "supercell_matrix": [[-1, -2, -1], [1, -2, 1], [-2, 1, 1]], "nearest_image_Å": 12.5}, "run_times": ["a rough start in PBEsol or PBEsol+U, an HSE06 relaxation, and the couplings in HSE06 and then in the three other methods, in VASP (145 atoms): 9,447 s on 16 vCPUs (AMD EPYC)."]}